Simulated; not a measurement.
{"formula": "K3TlCe2Se6", "space_group": "C2/m", "property": "orbital make-up of the electronic states", "method": {"name": "r²SCAN+rVV10, with Löwdin's projections of the states", "program": "our DFT code", "known_error": "In our tests on 61 crystals, our DFT code and VASP agreed within 0.05 eV on a centre and 1 point on a share nine times in ten, but another choice of orbitals often changes a share by 10 to 60% of itself, and typically moves a centre by 0.1 eV, or by 0.3 for an early metal's d and 0.7 for a metal's p."}, "notes": ["Our DFT code projects the states on free atoms' orbitals, made orthogonal by Löwdin's method, and our own script averages over energy, so counts and shares are approximate.", "A shell's centre is the mean energy of the middle 80% of its filled states, over all its element's atoms, and its marks are the means around their 10% and 90% points. Its count includes its share of the bonds, so a formally empty shell has one too.", "Energies are from the valence-band top, and states are counted down to −12 eV, or −17 for K 3p, Tl 6s, Tl 6p, Ce 5d and Se 4p. A shell may have gaps between its marks, so its centre is a mean and needn't be a level. Weight in a distant band can pull a mark far out, and the centre too.", "The shares of the highest filled and the lowest empty state are means over any states that are degenerate with them. Those within 0.3 eV can differ, since a flatter band nearby can outweigh that state.", "The rest of the states lies in shells that aren't named, such as most elements' outer s, or in no orbital, as between the atoms. Most metals' empty p shells aren't projected on, so their neighbours' counts and shares take in part of that weight.", "The d shell of Ce is wide enough to take in part of the neighbours' states, so its weight in the filled states can be too high.", "These states are calculated without spin–orbit coupling, which would split Ce 4f, Se 4p and Tl 6p.", "The remaining notes are on the crystal's structure and ground state.", "r²SCAN leaves the 4f electron of trivalent Ce at the Fermi level, which can make an insulator a metal. A partly filled 4f shell has several states in r²SCAN, and a calculation can end in one that is up to 0.1 eV per atom above the lowest.", "Without spin–orbit coupling, a narrow gap in r²SCAN+rVV10 of a compound of Sb, Te, Hg or Tl can be too wide as well as too narrow."], "caution": "The crystal's structure or ground state is in some doubt; see the notes after the results.", "values": {"filled_shells": {"K 3p": {"electrons_per_atom": 6.0, "centre_eV": -13.47, "lower_mark_eV": -13.6, "upper_mark_eV": -13.3}, "Tl 6s": {"electrons_per_atom": 1.9, "centre_eV": -3.74, "lower_mark_eV": -5.1, "upper_mark_eV": -0.1}, "Tl 6p": {"electrons_per_atom": 1.1, "centre_eV": null, "lower_mark_eV": null, "upper_mark_eV": -1.3}, "Ce 5d": {"electrons_per_atom": 2.1, "centre_eV": null, "lower_mark_eV": null, "upper_mark_eV": -1.1}, "Ce 4f": {"electrons_per_atom": 1.0, "centre_eV": -1.06, "lower_mark_eV": -1.8, "upper_mark_eV": -0.4}, "Se 4p": {"electrons_per_atom": 4.7, "centre_eV": -1.71, "lower_mark_eV": -2.7, "upper_mark_eV": -0.8}}, "shares_within_0.3_eV_of_the_valence_band_top_percent": {"Se 4p": 48, "Tl 6s": 26, "Ce 4f": 12, "Ce 5d": 10, "the rest": 3}, "shares_within_0.3_eV_of_the_conduction_band_bottom_percent": {"Ce 4f": 96, "Se 4p": 2, "Ce 5d": 1, "the rest": 1}, "shares_of_the_highest_filled_state_percent": {"Se 4p": 48, "Tl 6s": 25, "Ce 4f": 12, "Ce 5d": 10, "the rest": 5}, "shares_of_the_lowest_empty_state_percent": {"Ce 4f": 99}}, "structure": {"cell": {"a": 7.598, "b": 13.109, "c": 7.842, "beta": 108.8}, "sites": [["K", "2a", 0, 0, 0], ["K", "4g", 0, 0.3467, 0], ["Tl", "2d", 0, 0.5, 0.5], ["Ce", "4h", 0, 0.1682, 0.5], ["Se", "4i", 0.2036, 0, 0.7083], ["Se", "8j", 0.2436, 0.184, 0.2864]], "relaxed_in": "r²SCAN+rVV10", "starting_structure": "a calculated one from the Alexandria database"}, "ground_state": {"method": "r²SCAN+rVV10", "program": "our DFT code", "energy_above_hull_meV_per_atom": 23, "magnetic_order": "none"}, "notes_on_the_results": {"notes": ["Part of Tl 6p lies far down, among the s bands, which pull its lower mark down to −11.8 eV, and can pull its centre too, which comes out at −3.45 eV, so neither is given as a value.", "Part of Ce 5d lies far down, among the s bands, which pull its lower mark down to −11.2 eV, and can pull its centre too, which comes out at −3.04 eV, so neither is given as a value.", "The highest energy at which K 3p holds most of the states is −13.35 eV, and the next band begins 1.00 eV above that.", "The remaining notes are on the crystal's structure and ground state.", "Its Ce comes out tetravalent, with no moment, which is doubtful in a compound without N, O, F or Cl: in our tests Ce was trivalent in all 30 such compounds that had a gap and a measured structure, though most of their formulas ask for that. So the real crystal, if it exists, may have moments on Ce, and then a narrower gap or none, whatever the method's usual error."]}, "run_times": {"this_property": ["Our DFT code, r²SCAN+rVV10 single point with density of states (12 atoms, 100 k-points, 648-point k-mesh for the density of states): 2.0 min on 16 vCPUs (Intel Xeon)."]}}